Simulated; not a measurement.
{"material": "amorphous Ba₀.₉Ta₀.₁O₁.₁₅ on monolayer MoTe₂", "family": "amorphous insulators on monolayer channels", "design": {"channel": "MoTe2", "host": "Ba", "guest": "Ta", "share": 0.1, "nitrogen": 0}, "what": "one periodic stack of partly crystallised Ba₀.₉Ta₀.₁O₁.₁₅ and monolayer MoTe₂, with two interfaces", "formula": "Ba51Mo12Ta6H8O70Te24", "method": "A stack is periodic, with one perfect trigonal prismatic sheet of 12 formula units between the two faces of a film of the insulator. The film was melted and quenched alone by the learned potential PET-MAD, with every mass set to 25 u, and four hydrogens on each face, which extra anions balance (two H₂O in an oxide). Restraints kept it within 21 Å, the anions apart, and each hydrogen on an anion near its face. That potential, with D3's dispersion, laid the sheet on the film and set the stack's height. Then r²SCAN+rVV10 relaxed its atoms for up to about eight steps at Γ, and r²SCAN at one other k-point lined up the sheet and the film's middle by the potentials at their atoms. The insulator's edges are medians over 6 cells of the glass alone, which PET-MAD quenched and r²SCAN relaxed. They are from PBE0 with 1/ε∞ of exact exchange, in one snapshot of PET-MAD's zero-point and 300 K vibrations. The sheet is cut from the 2H crystal, as r²SCAN+rVV10 relaxes that. Its edges are the free sheet's in HSE06, each moved as spin–orbit coupling moves r²SCAN's. The code is our DFT code, but for the crystal, the spin–orbit shifts and the glass's ε∞, which are VASP's.", "check_against_measurements": {"summary": "This method failed its check, against 20 barriers for holes by photoemission on MoS₂ and WS₂ of one or more layers. A change of insulator was 1.31 eV off (root mean square), where 0.5 was allowed and predicting no change gives 1.28. The values were 1.0 eV off, and the worst, one each of TiO₂ and ZnO, 2.5 eV. Three changes of channel on silica were 0.95 eV off, against 0.57. Six conduction edges by internal photoemission were from 0.4 eV too low to 1.4 eV too high. These figures are from before hydrogen was tethered to the anions in the melt. The channel's gap, which the barrier for electrons subtracts, is unchecked, as are the density, the permittivity and the bonds.", "properties": {}}, "caveats": ["The barriers rest on the dipoles of the film's faces, which the potential and the assumed amount of hydrogen set, and the standard errors leave that out. The potential feels no long-range field, and nothing keeps a film unpolarised. So a stack's barriers are for the film's middle, between faces whose own can differ by 2 eV. An insulator that is grown on a sheet may meet it quite differently, and its screening of the sheet's gap isn't included.", "A stack has a gap if r²SCAN gives it over 0.3 eV at its one k-point. The others are averaged in, and the mean is unsound if they are the majority.", "By our own rule, a cell is partly crystallised if its cations' strongest Bragg peak is over half a perfect crystal's. Glassy ones have 0.15 to 0.4 of it, and some lie between.", "The hybrid's gaps of these glasses can miss those of real films by about 2 eV either way. Silica's is 9.9 eV against a measured 8.9 (Afanas'ev and Stesmans, 2000).", "The quick quench leaves defects in some films, such as molecules of water, or silicon with under four anions."], "this_stack": {"electron_barrier_ev": null, "hole_barrier_ev": null, "r2scan_gap_at_one_k_point_ev": 0.037}, "mean_of_all_stacks": {"electron_barrier_ev": null, "hole_barrier_ev": null, "percent_with_a_gap": 18.75}, "partly_crystallised": true, "strongest_bragg_peak_of_the_cations": 0.522, "closest_pair_across_without_hydrogen": {"atoms": "Te–O", "angstrom": 3.14}, "hydrogens_on_no_anion": 0, "oxygens_with_two_or_more_hydrogens": 0, "quench_ps": 15.3, "structure_from_learned_potential": {"lattice_angstrom": [[12.271, 0.0, 0.0], [-6.135, 10.627, 0.0], [0.0, 0.0, 28.717]], "sites_fractional": [["Mo", 0.2149, 0.7005, 0.0732], ["Te", 0.883, 0.3662, 0.0114], ["Te", 0.8818, 0.3653, 0.1351], ["Mo", 0.3804, 0.0306, 0.0734], ["Te", 0.048, 0.698, 0.0097], ["Te", 0.0473, 0.6985, 0.1358], ["Mo", 0.2124, 0.1984, 0.0729], ["Te", 0.8809, 0.8655, 0.0097], ["Te", 0.8803, 0.866, 0.1341], ["Mo", 0.3818, 0.5319, 0.0729], ["Te", 0.0478, 0.1985, 0.0099], ["Te", 0.0462, 0.1974, 0.1355], ["Mo", 0.547, 0.8658, 0.0725], ["Te", 0.2144, 0.5316, 0.0114], ["Te", 0.215, 0.5323, 0.1353], ["Mo", 0.548, 0.3678, 0.0733], ["Te", 0.2121, 0.03, 0.0115], ["Te", 0.2124, 0.0305, 0.1351], ["Mo", 0.7153, 0.6989, 0.0722], ["Te", 0.3804, 0.3647, 0.0105], ["Te", 0.3784, 0.3642, 0.1351], ["Mo", 0.8811, 0.033, 0.0726], ["Te", 0.5481, 0.6986, 0.0104], ["Te", 0.549, 0.6993, 0.1345], ["Mo", 0.7153, 0.1978, 0.0733], ["Te", 0.3802, 0.8653, 0.0099], ["Te", 0.3826, 0.8662, 0.1357], ["Mo", 0.8825, 0.5335, 0.0727], ["Te", 0.5491, 0.1995, 0.0127], ["Te", 0.5479, 0.1994, 0.1355], ["Mo", 0.0457, 0.8626, 0.0727], ["Te", 0.7147, 0.5317, 0.0099], ["Te", 0.718, 0.535, 0.1346], ["Mo", 0.0483, 0.3639, 0.0732], ["Te", 0.7147, 0.0318, 0.0103], ["Te", 0.7135, 0.0307, 0.1352], ["Ba", 0.1338, 0.5895, 0.5843], ["Ba", 0.5974, 0.8782, 0.8893], ["Ba", 0.0232, 0.4206, 0.4764], ["Ba", 0.6034, 0.3129, 0.7962], ["O", 0.0521, 0.8467, 0.7483], ["Ba", 0.5229, 0.1005, 0.676], ["O", 0.3631, 0.6715, 0.3338], ["O", 0.8328, 0.0438, 0.2331], ["O", 0.4291, 0.1267, 0.7511], ["O", 0.9663, 0.0123, 0.6604], ["O", 0.2799, 0.0176, 0.649], ["O", 0.6534, 0.0504, 0.5014], ["O", 0.3318, 0.3715, 0.6394], ["Ba", 0.7444, 0.5938, 0.284], ["Ba", 0.4486, 0.6547, 0.7871], ["O", 0.7239, 0.5712, 0.775], ["O", 0.099, 0.4803, 0.3899], ["O", 0.2571, 0.3669, 0.2836], ["O", 0.8034, 0.0872, 0.853], ["O", 0.9017, 0.7727, 0.8778], ["O", 0.7527, 0.0435, 0.6638], ["Ba", 0.1324, 0.2759, 0.5874], ["O", 0.6054, 0.7609, 0.5217], ["Ba", 0.3995, 0.2199, 0.6002], ["Ba", 0.42, 0.5742, 0.2565], ["O", 0.5337, 0.694, 0.6897], ["Ba", 0.7751, 0.158, 0.5847], ["Ba", 0.7453, 0.8677, 0.6118], ["O", 0.5044, 0.8483, 0.6127], ["O", 0.6593, 0.3513, 0.6693], ["Ba", 0.575, 0.0756, 0.4109], ["O", 0.0275, 0.5251, 0.7475], ["Ba", 0.7821, 0.2227, 0.2607], ["Ba", 0.6613, 0.5995, 0.8589], ["O", 0.8245, 0.392, 0.8403], ["Ba", 0.0291, 0.0238, 0.4912], ["Ba", 0.0693, 0.8824, 0.6091], ["O", 0.1238, 0.1823, 0.4229], ["O", 0.8918, 0.9737, 0.3315], ["O", 0.2795, 0.6359, 0.659], ["Ba", 0.2781, 0.317, 0.8264], ["Ba", 0.2451, 0.6322, 0.8848], ["Ba", 0.8597, 0.4753, 0.3873], ["O", 0.9989, 0.2669, 0.6591], ["Ba", 0.7777, 0.513, 0.6007], ["O", 0.263, 0.4841, 0.5414], ["O", 0.7324, 0.6307, 0.382], ["Ba", 0.0786, 0.1589, 0.2643], ["Ba", 0.378, 0.6314, 0.4771], ["O", 0.4356, 0.8632, 0.7174], ["Ba", 0.2214, 0.7318, 0.3901], ["Ba", 0.9426, 0.619, 0.809], ["Ba", 0.4428, 0.872, 0.2897], ["Ba", 0.6791, 0.2938, 0.5011], ["O", 0.1672, 0.8037, 0.5484], ["O", 0.0652, 0.1942, 0.7434], ["O", 0.8289, 0.0002, 0.5341], ["O", 0.0361, 0.7209, 0.34], ["O", 0.4444, 0.122, 0.4675], ["O", 0.5319, 0.1128, 0.8634], ["O", 0.8829, 0.4762, 0.2588], ["O", 0.4845, 0.5279, 0.4263], ["O", 0.1502, 0.7763, 0.8655], ["Ta", 0.5711, 0.4532, 0.3825], ["Ba", 0.4749, 0.5576, 0.5892], ["Ba", 0.9811, 0.3333, 0.8021], ["O", 0.9223, 0.5826, 0.474], ["Ba", 0.9151, 0.9685, 0.827], ["O", 0.6681, 0.799, 0.8245], ["Ba", 0.1034, 0.5048, 0.2994], ["O", 0.1743, 0.6677, 0.4795], ["O", 0.1133, 0.8617, 0.4455], ["Ba", 0.7156, 0.6241, 0.4847], ["Ba", 0.1515, 0.736, 0.7078], ["Ba", 0.1149, 0.8504, 0.2682], ["O", 0.8926, 0.8505, 0.2555], ["O", 0.2097, 0.0657, 0.2986], ["O", 0.2357, 0.7148, 0.2438], ["O", 0.1932, 0.0692, 0.8506], ["O", 0.0063, 0.651, 0.6395], ["O", 0.2166, 0.4825, 0.8256], ["Ta", 0.4428, 0.7665, 0.6687], ["O", 0.5382, 0.8532, 0.4451], ["O", 0.6492, 0.3916, 0.3381], ["Ta", 0.9136, 0.1129, 0.6992], ["O", 0.5672, 0.1582, 0.5787], ["Ba", 0.7484, 0.2271, 0.8969], ["Ba", 0.3821, 0.2929, 0.4788], ["O", 0.5679, 0.4455, 0.5419], ["O", 0.3865, 0.4218, 0.7576], ["Ba", 0.4182, 0.9675, 0.5335], ["O", 0.6382, 0.7724, 0.2787], ["Ba", 0.2649, 0.0602, 0.3872], ["O", 0.7235, 0.6616, 0.6352], ["O", 0.5509, 0.4614, 0.2323], ["Ba", 0.8836, 0.3913, 0.6852], ["O", 0.4882, 0.3596, 0.8622], ["Ba", 0.6623, 0.0005, 0.7748], ["O", 0.9619, 0.2686, 0.3031], ["O", 0.4154, 0.8044, 0.8377], ["O", 0.212, 0.1499, 0.5449], ["Ta", 0.6879, 0.9176, 0.489], ["Ba", 0.9361, 0.829, 0.3831], ["O", 0.6401, 0.4175, 0.4372], ["O", 0.8352, 0.9713, 0.7451], ["O", 0.4646, 0.6223, 0.8945], ["O", 0.9456, 0.7847, 0.5231], ["Ba", 0.2671, 0.4044, 0.3718], ["O", 0.832, 0.1994, 0.737], ["O", 0.7929, 0.9165, 0.4406], ["Ba", 0.922, 0.1665, 0.3861], ["Ta", 0.0627, 0.7422, 0.4938], ["Ba", 0.5824, 0.739, 0.3737], ["O", 0.3857, 0.9563, 0.3546], ["Ba", 0.3396, 0.9489, 0.8118], ["Ba", 0.4185, 0.2744, 0.2889], ["O", 0.6851, 0.0088, 0.313], ["O", 0.4106, 0.2959, 0.3813], ["Ba", 0.3992, 0.1722, 0.9062], ["O", 0.5166, 0.5179, 0.3289], ["O", 0.8121, 0.2744, 0.4289], ["O", 0.9209, 0.3869, 0.5613], ["Ba", 0.5621, 0.4767, 0.7016], ["Ba", 0.2145, 0.4149, 0.7064], ["Ba", 0.2012, 0.0778, 0.7229], ["Ba", 0.8317, 0.7714, 0.719], ["Ta", 0.7742, 0.937, 0.284], ["H", 0.912, 0.508, 0.2279], ["H", 0.2195, 0.702, 0.2109], ["H", 0.5605, 0.4424, 0.2007], ["H", 0.8734, 0.8409, 0.2226], ["H", 0.1469, 0.9817, 0.8598], ["H", 0.4414, 0.5543, 0.9161], ["H", 0.9203, 0.786, 0.9105], ["H", 0.0829, 0.7838, 0.8797]]}, "structure_after_r2scan": {"lattice_angstrom": [[12.271, 0.0, 0.0], [-6.135, 10.627, 0.0], [0.0, 0.0, 28.717]], "sites_fractional": [["Mo", 0.2241, 0.7295, 0.0721], ["Te", 0.8927, 0.3914, 0.0094], ["Te", 0.892, 0.391, 0.1341], ["Mo", 0.3916, 0.055, 0.0724], ["Te", 0.0582, 0.7244, 0.0078], ["Te", 0.0566, 0.7239, 0.1351], ["Mo", 0.2237, 0.2282, 0.0717], ["Te", 0.8907, 0.8916, 0.0091], ["Te", 0.8908, 0.8923, 0.1337], ["Mo", 0.3937, 0.5556, 0.0717], ["Te", 0.057, 0.2237, 0.0083], ["Te", 0.0567, 0.2236, 0.1351], ["Mo", 0.5561, 0.8917, 0.0721], ["Te", 0.2249, 0.5583, 0.0111], ["Te", 0.2247, 0.5573, 0.1329], ["Mo", 0.5556, 0.3942, 0.0725], ["Te", 0.2222, 0.0566, 0.0114], ["Te", 0.2227, 0.0573, 0.1336], ["Mo", 0.7249, 0.7253, 0.0717], ["Te", 0.3908, 0.3906, 0.0082], ["Te", 0.3883, 0.3901, 0.1352], ["Mo", 0.8912, 0.0596, 0.072], ["Te", 0.5581, 0.7251, 0.0097], ["Te", 0.5583, 0.7247, 0.1345], ["Mo", 0.7263, 0.2236, 0.072], ["Te", 0.3912, 0.8916, 0.0086], ["Te", 0.3917, 0.8917, 0.1356], ["Mo", 0.8947, 0.5598, 0.0713], ["Te", 0.5593, 0.2267, 0.0114], ["Te", 0.5586, 0.2253, 0.1343], ["Mo", 0.0547, 0.8857, 0.0718], ["Te", 0.7248, 0.5583, 0.0094], ["Te", 0.7284, 0.5607, 0.1335], ["Mo", 0.056, 0.3865, 0.0718], ["Te", 0.7237, 0.0564, 0.0098], ["Te", 0.7234, 0.0574, 0.1348], ["Ba", 0.1303, 0.587, 0.5849], ["Ba", 0.6071, 0.8743, 0.8889], ["Ba", 0.019, 0.4173, 0.4778], ["Ba", 0.6015, 0.3075, 0.7965], ["O", 0.048, 0.8445, 0.7518], ["Ba", 0.5239, 0.0838, 0.673], ["O", 0.3505, 0.6588, 0.3321], ["O", 0.8202, 0.0445, 0.2348], ["O", 0.4444, 0.1182, 0.7503], ["O", 0.9668, 0.0125, 0.66], ["O", 0.282, 0.0127, 0.6529], ["O", 0.648, 0.0436, 0.499], ["O", 0.3345, 0.364, 0.6432], ["Ba", 0.7397, 0.5903, 0.2859], ["Ba", 0.4729, 0.6382, 0.7906], ["O", 0.7167, 0.566, 0.7777], ["O", 0.0943, 0.4782, 0.3913], ["O", 0.2542, 0.3578, 0.2822], ["O", 0.8124, 0.091, 0.8511], ["O", 0.9184, 0.7712, 0.877], ["O", 0.7594, 0.055, 0.6606], ["Ba", 0.133, 0.2694, 0.5921], ["O", 0.5962, 0.7537, 0.5228], ["Ba", 0.4056, 0.218, 0.6004], ["Ba", 0.4177, 0.5651, 0.2569], ["O", 0.5067, 0.661, 0.6977], ["Ba", 0.7699, 0.1555, 0.5807], ["Ba", 0.741, 0.8657, 0.6122], ["O", 0.5004, 0.8246, 0.619], ["O", 0.654, 0.3417, 0.6627], ["Ba", 0.5738, 0.067, 0.4086], ["O", 0.0186, 0.5189, 0.7468], ["Ba", 0.7728, 0.2222, 0.2677], ["Ba", 0.6757, 0.5927, 0.8642], ["O", 0.8247, 0.3901, 0.8412], ["Ba", 0.023, 0.0171, 0.4928], ["Ba", 0.0773, 0.8962, 0.6083], ["O", 0.1219, 0.1846, 0.4267], ["O", 0.8866, 0.9716, 0.3321], ["O", 0.2639, 0.6211, 0.6623], ["Ba", 0.2838, 0.3098, 0.8334], ["Ba", 0.253, 0.6247, 0.8797], ["Ba", 0.8547, 0.4715, 0.388], ["O", 0.0104, 0.2693, 0.6642], ["Ba", 0.7821, 0.5199, 0.5975], ["O", 0.2541, 0.4771, 0.5439], ["O", 0.7252, 0.6231, 0.3815], ["Ba", 0.0694, 0.152, 0.2664], ["Ba", 0.3692, 0.6213, 0.4787], ["O", 0.4263, 0.8504, 0.7205], ["Ba", 0.2164, 0.7272, 0.3925], ["Ba", 0.9449, 0.6189, 0.8084], ["Ba", 0.4365, 0.8617, 0.2896], ["Ba", 0.6698, 0.2865, 0.4994], ["O", 0.1605, 0.8, 0.5493], ["O", 0.0542, 0.177, 0.7477], ["O", 0.8201, 0.9909, 0.5336], ["O", 0.0285, 0.7131, 0.3417], ["O", 0.4354, 0.1134, 0.4637], ["O", 0.5391, 0.0932, 0.8585], ["O", 0.8762, 0.4741, 0.2593], ["O", 0.4774, 0.5207, 0.4252], ["O", 0.1638, 0.7757, 0.8643], ["Ta", 0.564, 0.4448, 0.3819], ["Ba", 0.4711, 0.5542, 0.5908], ["Ba", 0.98, 0.3277, 0.8005], ["O", 0.915, 0.5754, 0.4748], ["Ba", 0.9244, 0.9657, 0.8206], ["O", 0.6844, 0.7942, 0.8302], ["Ba", 0.0999, 0.5062, 0.3012], ["O", 0.169, 0.6637, 0.4816], ["O", 0.1048, 0.8544, 0.4468], ["Ba", 0.7062, 0.6177, 0.4837], ["Ba", 0.143, 0.7335, 0.7059], ["Ba", 0.1058, 0.8434, 0.2712], ["O", 0.8837, 0.8497, 0.2558], ["O", 0.2009, 0.0594, 0.2997], ["O", 0.2281, 0.7163, 0.2425], ["O", 0.2061, 0.0617, 0.8422], ["O", 0.9961, 0.6478, 0.6408], ["O", 0.2241, 0.4756, 0.8193], ["Ta", 0.4287, 0.7449, 0.6743], ["O", 0.528, 0.8423, 0.4453], ["O", 0.6421, 0.3822, 0.3377], ["Ta", 0.9147, 0.1087, 0.6998], ["O", 0.5547, 0.139, 0.5764], ["Ba", 0.7505, 0.2225, 0.8954], ["Ba", 0.3739, 0.2877, 0.4786], ["O", 0.5579, 0.4364, 0.5412], ["O", 0.3869, 0.3848, 0.7611], ["Ba", 0.4062, 0.9556, 0.5272], ["O", 0.6283, 0.7728, 0.2793], ["Ba", 0.263, 0.0542, 0.3892], ["O", 0.707, 0.6528, 0.6364], ["O", 0.552, 0.4546, 0.2291], ["Ba", 0.8822, 0.3841, 0.6822], ["O", 0.4926, 0.3423, 0.869], ["Ba", 0.6613, 0.0015, 0.7767], ["O", 0.958, 0.2688, 0.3059], ["O", 0.429, 0.7913, 0.8356], ["O", 0.2042, 0.133, 0.5491], ["Ta", 0.6791, 0.9079, 0.4886], ["Ba", 0.9275, 0.8245, 0.3846], ["O", 0.6305, 0.4095, 0.4366], ["O", 0.8202, 0.9575, 0.741], ["O", 0.4661, 0.6043, 0.895], ["O", 0.9359, 0.7755, 0.525], ["Ba", 0.2609, 0.3998, 0.3716], ["O", 0.8294, 0.1943, 0.737], ["O", 0.7832, 0.9024, 0.4407], ["Ba", 0.9193, 0.1638, 0.3881], ["Ta", 0.0535, 0.7352, 0.4952], ["Ba", 0.5744, 0.7307, 0.3741], ["O", 0.3789, 0.9486, 0.3536], ["Ba", 0.3459, 0.9281, 0.8042], ["Ba", 0.4121, 0.2666, 0.2887], ["O", 0.6799, 0.0066, 0.3172], ["O", 0.4023, 0.2905, 0.3799], ["Ba", 0.3969, 0.1368, 0.9019], ["O", 0.5127, 0.5121, 0.3272], ["O", 0.8074, 0.2701, 0.4294], ["O", 0.9119, 0.3884, 0.5632], ["Ba", 0.5561, 0.4589, 0.7004], ["Ba", 0.2192, 0.4083, 0.7127], ["Ba", 0.2138, 0.0839, 0.7266], ["Ba", 0.8289, 0.7619, 0.7174], ["Ta", 0.7667, 0.9355, 0.2854], ["H", 0.9103, 0.5056, 0.2288], ["H", 0.206, 0.6953, 0.2103], ["H", 0.5801, 0.4248, 0.2035], ["H", 0.8626, 0.8381, 0.2231], ["H", 0.1553, 0.9719, 0.8474], ["H", 0.4443, 0.5324, 0.9147], ["H", 0.9444, 0.7984, 0.9085], ["H", 0.0947, 0.785, 0.8761]]}, "definitions": "The barrier for holes is the channel's valence edge less the insulator's, and that for electrons is the insulator's conduction edge less the channel's. By our own rule, the glass's valence edge passes over one filled level for every 20 anions, which in oxides usually puts it 0.2 to 0.7 eV under the highest, and with nitrogen can put it further. Its conduction edge passes over up to as many empty levels that are spread over fewer than ten atoms.", "notes_on_the_results": {"why_null": "Most of this design's stacks have no gap, so charge can cross their interfaces and pin the line-up. The mean barriers are left null, as are those of each stack with no gap."}, "run_times": ["r²SCAN and HSE06 on the channel in our DFT code, 2 runs (3 to 12 atoms): 17 to 235 s each on 16 vCPUs (AMD EPYC, Intel Xeon).", "melt, quench and vibrations of the glass with PET-MAD, 6 runs (90 atoms): 777 to 863 s each on 4 vCPUs (Intel Xeon).", "r²SCAN relaxation of the glass in our DFT code, 6 runs (90 atoms): 375 to 624 s each on 16 vCPUs (AMD EPYC).", "levels of the glass in our DFT code, once with HSE06 and twice with dielectric-dependent PBE0, 6 runs (90 atoms): 369 to 792 s each on 16 vCPUs (AMD EPYC, Intel Xeon).", "melt and quench of the film with PET-MAD, 16 runs (135 atoms): 1,082 to 2,100 s each on 4 vCPUs (AMD EPYC, Intel Xeon).", "relaxation of the sheet on the film with PET-MAD and D3, 16 runs (171 atoms): 198 to 643 s each on 4 vCPUs (AMD EPYC, Intel Xeon).", "r²SCAN+rVV10 relaxation of the stack in our DFT code, 16 runs (171 atoms): 162 to 581 s each on 16 vCPUs (AMD EPYC, Intel Xeon)."]}